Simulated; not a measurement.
{"material": "GaN with B on 4.17% of the cation sites, as a (0001) film at -2% biaxial strain", "series": ["GaN with 2 B on cation sites, in a cell of 48 formula units, as a film: the strain changes", "GaN with n B on cation sites, in a cell of 48 formula units, as a film at -2% strain: the number n changes"], "method": "Plane-wave PAW DFT in our DFT code, with static nuclei, in a neutral periodic cell of 48 formula units, Ga46B2N48. Structures were searched with the learned potential PET-MAD, which also proposed the steps, and relaxed on r²SCAN+rVV10's forces at the k-point (¼, ¼, ¼). Values in r²SCAN, PBEsol and LDA are each relaxed again in that functional, on its own lattice, and HSE06's are single points on the r²SCAN+rVV10 structures. Energies, gaps and charges are taken on four k-points that include Γ, after a search for lower electronic states, which also tries spin in the main method, and in the others if the gap is narrow. A gap is between the last filled and the first empty level there, a defect's included. The smooth cutoff is centred at 570 eV, or 510 eV in HSE06. The film is a bulk cell with no surfaces, whose plane is held at this strain from the same composition's stress-free wurtzite phase (positive is tensile). Its height is free. The cations are in one fixed quasi-random arrangement. Coordinations are Hoppe's effective ones, with their weighted bond lengths. The layered structure is the wurtzite's own cell, relaxed with each column's mean buckling held at zero, so it needn't be a minimum. Two cells' levels are lined up by the mean electrostatic potential at their N atoms. There is no vibrational, surface or interface energy.", "known_errors": ["The checks against measurements give mean differences, for r²SCAN+rVV10 unless another method is named. Our marks were set beforehand. A value's is in brackets, and changes between compositions or stresses have to be within 50% of their size, with 80% going the right way.", "The lattice constant a, against AlScN and GaScN films: 0.8% off on 13 values (mark 1%); the changes are 31% off; 9 of 9 go the right way. This met our marks.", "The ratio c/a, against AlScN, AlBN, GaScN and ZnMgO films: 0.9% off on 20 values (mark 1.5%); the changes are 33% off; 12 of 12 go the right way. This met our marks.", "The HSE06 gap, against AlScN, AlBN, AlYN and ZnMgO films: 12% off on 13 values (mark 10%); the changes are 39% off; 7 of 8 go the right way. This missed our marks.", "The dopant's share past which rock salt is lower than wurtzite, against where it first appears in films: 33% off on 4 values (mark 25%). This missed our marks. It's 49% against 35 to 40% in AlScN, 37% against 58% in ZnMgO, and 19% against 30% in AlCrN.", "Other dopants weren't checked, nor the effects of vacancies or strain.", "VASP's r²SCAN+rVV10 differs by 1% on 7 energies (of 339 meV per formula unit on average).", "In undoped crystals, on 33 energies (of 350 meV per formula unit on average), the differences from the RPA are 3% for r²SCAN+rVV10, 5% for r²SCAN, 9% for PBEsol, 6% for LDA and 4% for HSE06.", "A doped cell's stress-free phases are searched twice, the second time harder. So a lower form may remain.", "Another quasi-random arrangement of the dopants changed 36 energies between phases by 5% on average, and 27 meV per formula unit at most."], "energy_over_the_wurtzite_phase_meV_per_formula_unit": {"layered hexagonal (held flat)": {"r²SCAN+rVV10": 629.4, "r²SCAN": 604.3, "PBEsol": 598.3, "LDA": 635.2, "HSE06": 611.5, "methods_agree_on_the_sign": "yes"}}, "lowest_of_these": {"r²SCAN+rVV10": "wurtzite", "r²SCAN": "wurtzite", "PBEsol": "wurtzite", "LDA": "wurtzite", "HSE06": "wurtzite"}, "changes": {"from": "GaN with B on 4.17% of the cation sites, as a (0001) film at 0% biaxial strain", "the layered hexagonal (held flat) phase's energy over the wurtzite phase's, in meV per formula unit": {"r²SCAN+rVV10": 90.5, "r²SCAN": 78.2, "PBEsol": 81.2, "LDA": 89.3, "HSE06": 78.9, "methods_agree_on_the_sign": "yes"}, "the wurtzite phase's gap, in eV": {"r²SCAN+rVV10": 0.07, "r²SCAN": 0.07, "PBEsol": 0.06, "LDA": 0.05, "HSE06": 0.09, "methods_agree_on_the_sign": "yes"}, "the wurtzite phase's last filled and first empty levels, in eV": {"HSE06": [0.06, 0.14]}}, "phases": {"wurtzite": {"search": "PET-MAD relaxed 17 starts, of which 17 kept this phase, and r²SCAN+rVV10 refined 1.", "r²SCAN+rVV10": {"a_A": 3.088, "c_A": 5.184, "c_over_a": 1.679, "mean_u": 0.3716, "least_and_most_buckling_of_a_column_A": [0.63, 0.8], "volume_per_cation_site_A3": 21.4, "by_element": {"Ga": {"coordination": 4.0, "bond_A": 1.922, "bader_charge_e": 1.67}, "B": {"coordination": 4.0, "bond_A": 1.637, "bader_charge_e": 2.23}, "N": {"coordination": 3.8, "bond_A": 1.897, "bader_charge_e": -1.7}}, "mean_stress_in_the_plane_GPa": -10.0}, "r²SCAN": {"a_A": 3.094, "c_A": 5.193}, "PBEsol": {"a_A": 3.093, "c_A": 5.195}, "LDA": {"a_A": 3.064, "c_A": 5.15}, "gap_eV": {"r²SCAN+rVV10": 2.54, "r²SCAN": 2.54, "PBEsol": 2.05, "LDA": 2.28, "HSE06": 3.46}}, "layered hexagonal (held flat)": {"r²SCAN+rVV10": {"a_A": 3.088, "c_A": 5.534, "c_over_a": 1.792, "mean_u": 0.5, "least_and_most_buckling_of_a_column_A": [0.0, 0.0], "volume_per_cation_site_A3": 22.85, "by_element": {"Ga": {"coordination": 3.1, "bond_A": 1.835, "bader_charge_e": 1.67}, "B": {"coordination": 3.0, "bond_A": 1.464, "bader_charge_e": 2.29}, "N": {"coordination": 2.9, "bond_A": 1.791, "bader_charge_e": -1.7}}, "mean_stress_in_the_plane_GPa": -20.9}, "r²SCAN": {"a_A": 3.094, "c_A": 5.69}, "PBEsol": {"a_A": 3.093, "c_A": 5.61}, "LDA": {"a_A": 3.064, "c_A": 5.563}, "gap_eV": {"r²SCAN+rVV10": 2.53, "r²SCAN": 2.42, "PBEsol": 1.96, "LDA": 2.11, "HSE06": 3.38}, "last_filled_and_first_empty_levels'_shifts_from_the_wurtzite_phase_eV": {"HSE06": [-0.28, -0.36]}}}, "r²SCAN+rVV10_structure_of_the_wurtzite_phase": {"cell_A": [[9.263, 0.0, 0.0], [0.0, 10.696, 0.0], [0.0, 0.0, 10.368]], "fractional_positions": {"Ga": "0.0006 0.9983 0.0003; 0.1685 0.2477 0.0005; 0.9970 0.1661 0.2497; 0.1673 0.4142 0.2508; 0.0043 0.0000 0.5002; 0.1695 0.2421 0.5002; 0.9991 0.1665 0.7513; 0.1669 0.4153 0.7506; 0.0006 0.5002 0.0004; 0.1671 0.7524 0.0001; 0.9959 0.6670 0.2505; 0.1708 0.9189 0.2560; 0.0032 0.5007 0.5008; 0.1719 0.7555 0.5007; 0.9993 0.6681 0.7504; 0.1705 0.9191 0.7428; 0.3345 0.9990 0.9984; 0.4990 0.2498 0.0003; 0.3361 0.1612 0.2552; 0.5019 0.4223 0.2509; 0.4975 0.2440 0.5006; 0.3339 0.1623 0.7433; 0.5016 0.4171 0.7503; 0.3333 0.5000 0.0001; 0.5038 0.7499 0.0051; 0.3384 0.6661 0.2498; 0.5009 0.9136 0.2557; 0.3332 0.4989 0.5015; 0.4986 0.7534 0.4931; 0.3350 0.6673 0.7508; 0.4966 0.9167 0.7420; 0.6651 0.9990 0.9995; 0.8325 0.2517 0.0007; 0.6666 0.1677 0.2504; 0.8304 0.4247 0.2511; 0.6614 0.0008 0.5008; 0.8332 0.2520 0.5007; 0.6669 0.1666 0.7510; 0.8316 0.4190 0.7499; 0.6660 0.5048 0.0062; 0.8292 0.7475 0.0060; 0.8282 0.9110 0.2507; 0.6639 0.5043 0.4932; 0.8298 0.7478 0.4935; 0.6660 0.6673 0.7486; 0.8330 0.9145 0.7502", "B": "0.3342 0.9998 0.4972; 0.6654 0.6679 0.2484", "N": "0.9983 0.9954 0.1882; 0.1690 0.2455 0.1878; 0.9983 0.1664 0.4352; 0.1687 0.4112 0.4370; 0.9988 0.9999 0.6859; 0.1663 0.2486 0.6858; 0.9990 0.1663 0.9378; 0.1668 0.4153 0.9366; 0.0017 0.5001 0.1862; 0.1672 0.7519 0.1878; 0.0041 0.6699 0.4363; 0.1898 0.9288 0.4450; 0.0008 0.5005 0.6869; 0.1675 0.7499 0.6864; 0.9987 0.6683 0.9381; 0.1679 0.9181 0.9306; 0.3371 0.9962 0.1831; 0.4994 0.2529 0.1877; 0.3342 0.1420 0.4445; 0.4978 0.4124 0.4362; 0.3341 0.9996 0.6589; 0.5006 0.2501 0.6860; 0.3342 0.1648 0.9311; 0.5022 0.4176 0.9378; 0.3324 0.4998 0.1854; 0.5226 0.7405 0.1959; 0.3328 0.6652 0.4350; 0.4776 0.9283 0.4441; 0.3335 0.4999 0.6874; 0.5009 0.7490 0.6799; 0.3352 0.6681 0.9383; 0.4992 0.9148 0.9312; 0.6648 0.0000 0.1868; 0.8312 0.2556 0.1867; 0.6675 0.1670 0.4357; 0.8338 0.4198 0.4364; 0.6671 0.0000 0.6863; 0.8332 0.2514 0.6869; 0.6665 0.1664 0.9369; 0.8308 0.4192 0.9374; 0.6654 0.5249 0.1959; 0.8101 0.7377 0.1955; 0.6632 0.6698 0.4099; 0.8324 0.9173 0.4365; 0.6659 0.5019 0.6806; 0.8322 0.7488 0.6810; 0.6659 0.6672 0.9331; 0.8329 0.9141 0.9379"}}, "run_times": ["one phase's search with PET-MAD, and its r²SCAN+rVV10 relaxations in our DFT code (96 atoms): 129 s on 4 vCPUs (AMD EPYC).", "one phase's search with PET-MAD, and its r²SCAN+rVV10 relaxations in our DFT code (96 atoms): 105 s on 8 vCPUs (AMD EPYC).", "one phase's r²SCAN+rVV10 relaxations in our DFT code as a clamped film, with starts and steps from PET-MAD (96 atoms): 112 s on 8 vCPUs (AMD EPYC).", "one route's r²SCAN+rVV10 relaxations and elastic bands in our DFT code, with starts and steps from PET-MAD (96 atoms): 1,579 s on 8 vCPUs (AMD EPYC 9755).", "r²SCAN+rVV10 single points in our DFT code, with a search for lower electronic states and Bader charges (96 atoms): 535 s on 8 vCPUs (Intel Xeon).", "the phases, bands and saddle relaxed again in r²SCAN, in our DFT code, with steps from PET-MAD (96 atoms): 1,200 s on 8 vCPUs (AMD EPYC).", "r²SCAN single points in our DFT code, with a search for lower electronic states (96 atoms): 111 s on 8 vCPUs (Intel Xeon).", "the phases, bands and saddle relaxed again in PBEsol, in our DFT code, with steps from PET-MAD (96 atoms): 892 s on 8 vCPUs (Intel Xeon).", "PBEsol single points in our DFT code, with a search for lower electronic states (96 atoms): 110 s on 8 vCPUs (Intel Xeon).", "the phases, bands and saddle relaxed again in LDA, in our DFT code, with steps from PET-MAD (96 atoms): 589 s on 8 vCPUs (AMD EPYC).", "LDA single points in our DFT code, with a search for lower electronic states (96 atoms): 105 s on 8 vCPUs (Intel Xeon).", "HSE06 single points in our DFT code, with a search for lower electronic states (96 atoms): 884 s on 16 vCPUs (AMD EPYC)."]}